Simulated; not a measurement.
{"material": "Ti₃Au on InP(001)", "family": "metallic compounds on III–V and II–VI semiconductors", "design": {"semiconductor": "InP", "face": "(001)", "contact": "Ti3Au"}, "name": "Ti₃Au on InP(001)", "semiconductor": "InP", "semiconductor_face": "(001)", "contact": "Ti3Au", "contact_structure": "relaxed from COD 1510314", "contact_space_group": "Pm-3n", "spin": "none, so any magnetic order is left out", "terminating_element": null, "segregated_element": null, "method": "Periodic cells of alternating semiconductor and contact, each with two interfaces and its own orientation of the contact, which takes the strain. The learned potential PET-MAD chose each cell's endings and arrangement. Our DFT code then relaxed all but the semiconductor's middle in r²SCAN (PAW, 480 eV). A barrier joins r²SCAN's Fermi level to the bulk's HSE06 band edges through the electrostatic potential in that middle, with spin–orbit coupling in the valence edge. It and the interface energy are means of the cell's two interfaces. The interface energy is against the bulk semiconductor and the strained contact, whose strain energy is the learned potential's, at the chemical potentials given, which are in the middle of any range that is left free, and against the pure element for any added atoms. That with no reservoir has each cell at the potentials that favour it least, of those that the two crystals allow. A relaxation has settled once its forces are under 0.12 eV/Å and the next step promises under 0.03 eV, or once they are under 0.35 eV/Å and two steps have gained under 0.03 eV.", "check_against_measurements": {"summary": "This method failed its comparison with measurements on such contacts. Against 47 published barriers of cleanly laid contacts on III–V crystals, nearly all pure metals and two on an antimony-covered face, it was 0.30 eV off (root mean square), and 0.19 eV too low on average. The difference between two contacts on one crystal was 0.22 eV off, which is worse than the 0.17 eV of predicting none, though the difference between two semiconductors under one metal did beat that. These compounds, the ordered alloys and interface energies are unchecked. So these values are this method's, and aren't known to be a real contact's.", "properties": {}}, "notes": ["every interface is clean and at 0 K; the search lets the outer 3 to 4 Å of each crystal mix, which for a reactive metal can take up most or all of the contact, as that may be only 11 Å thick", "the search is short and can miss the lowest arrangement, and the barriers have no image lowering or band bending", "the k-mesh is shifted to leave out the zone's centre, so states at a band's very edge aren't sampled; a negative barrier means that the Fermi level lies in the band, and its size is rough", "VASP supplied the band edges' small steps from the k-mesh to the true extrema, and the spin–orbit shift"], "caution": "Some of these results are doubtful; see the notes after them.", "electron_barrier_eV": 0.4, "hole_barrier_eV": 0.94, "hse06_band_gap_eV": 1.34, "interface_energy_J_per_m2": -0.73, "interface_energy_with_no_reservoir_J_per_m2": -0.1, "values_are": "means over the cells", "cells_without_a_result": 0, "barrier_standard_error_eV": 0.14, "barrier_standard_error_is": "from the 0.14 eV by which such a contact's cells usually scatter", "chemical_potentials_against_the_elements_eV": {"In": -0.38, "P": -0.38, "Ti": -0.27, "Au": -0.8}, "cells": [{"contact_face": "(110)", "contact_strains_percent": [0.6, -5.2], "area_angstrom2": 104.6, "formula": "Au18In48P55Ti75", "electron_barrier_eV": 0.4, "hole_barrier_eV": 0.94, "interface_energy_J_per_m2": -0.73, "k_mesh": [4, 2, 1], "largest_force_eV_per_angstrom": 0.072, "relaxation_settled": true, "thickest_mixed_layer_angstrom": 1.4, "contact_atoms": 93, "contact_atoms_over_3.6_angstrom_from_the_semiconductors": 54, "structure_from_the_learned_potential": {"lattice_angstrom": [[8.349, 0.0, 0.0], [0.0, 12.523, 0.0], [1.739, 4.879, 38.989]], "species": ["Au", "Au", "Au", "Au", "Au", "Au", "Ti", "Ti", "Ti", "Ti", "Ti", "Ti", "Ti", "Ti", "Ti", "Ti", "Ti", "Ti", "Ti", "Ti", "Ti", "Ti", "Ti", "Ti", "P", "P", "P", "P", "P", "P", "Ti", "Ti", "In", "In", "In", "In", "In", "In", "P", "P", "P", "P", "P", "P", "In", "In", "In", "In", "In", "In", "P", "P", "P", "P", "P", "P", "In", "In", "In", "In", "In", "In", "P", "P", "P", "P", "P", "P", "In", "In", "In", "In", "In", "In", "P", "P", "P", "P", "P", "P", "In", "In", "In", "In", "In", "In", "P", "P", "P", "P", "P", "P", "In", "In", "In", "In", "In", "In", "P", "P", "P", "P", "P", "P", "In", "In", "In", "In", "In", "In", "P", "P", "P", "P", "P", "P", "In", "In", "In", "In", "In", "In", "Ti", "P", "P", "P", "P", "P", "P", "P", "Ti", "Ti", "Ti", "Ti", "Ti", "Ti", "Ti", "Ti", "Ti", "Ti", "Ti", "Ti", "Ti", "Ti", "Ti", "Ti", "Ti", "Ti", "Au", "Au", "Au", "Au", "Au", "Au", "Ti", "Ti", "Ti", "Ti", "Ti", "Ti", "Ti", "Ti", "Ti", "Ti", "Ti", "Ti", "Ti", "Ti", "Ti", "Ti", "Ti", "Ti", "Au", "Au", "Au", "Au", "Au", "Au", "Ti", "Ti", "Ti", "Ti", "Ti", "Ti", "Ti", "Ti", "Ti", "Ti", "Ti", "Ti", "Ti", "Ti", "Ti", "Ti", "Ti", "Ti"], "cartesian_positions_angstrom": [[1.201, 6.346, -15.892], [6.765, 10.539, -15.899], [2.564, 10.555, -15.896], [5.34, 6.339, -15.871], [8.131, 2.197, -15.863], [3.988, 2.202, -15.832], [7.475, 4.807, -15.098], [7.437, 7.945, -15.103], [4.687, 8.968, -15.09], [1.858, 3.741, -15.067], [4.624, 12.106, -15.088], [1.892, 0.622, -14.998], [1.897, 8.447, -14.241], [7.44, 0.095, -14.179], [4.667, 4.275, -13.967], [3.268, 6.38, -13.897], [0.514, 10.546, -13.89], [6.076, 2.181, -13.824], [6.045, 6.873, -13.095], [6.111, 10.083, -13.087], [0.546, 5.931, -12.97], [3.211, 10.964, -13.022], [0.439, 2.679, -12.96], [3.346, 1.747, -12.935], [5.265, 12.457, -12.785], [8.103, 8.363, -12.773], [6.9, 4.398, -12.771], [2.47, 4.213, -12.751], [4.062, 8.549, -12.734], [1.187, 0.239, -12.672], [1.926, 8.406, -11.51], [7.279, 0.066, -11.402], [5.522, 2.43, -10.803], [1.45, 10.928, -10.549], [6.227, 6.265, -10.377], [1.59, 5.882, -10.309], [2.44, 2.106, -10.267], [6.72, 10.172, -10.241], [6.37, 0.132, -9.071], [2.093, 8.272, -9.035], [6.145, 4.161, -8.92], [2.093, 0.067, -8.772], [6.334, 8.252, -8.715], [2.047, 4.066, -8.697], [4.283, 12.528, -7.478], [4.179, 4.211, -7.305], [4.133, 8.373, -7.434], [-0.017, 12.566, -7.374], [-0.133, 4.104, -7.387], [0.108, 8.311, -7.343], [4.191, 2.064, -5.918], [4.168, 6.316, -5.895], [4.187, 10.458, -5.95], [-0.022, 2.08, -5.867], [0.002, 6.205, -5.906], [0.009, 10.44, -5.927], [6.262, 10.436, -4.428], [6.262, 2.087, -4.428], [6.262, 6.262, -4.428], [2.087, 10.436, -4.428], [2.087, 2.087, -4.428], [2.087, 6.262, -4.428], [6.262, 0.0, -2.952], [6.262, 4.174, -2.952], [6.262, 8.349, -2.952], [2.087, 0.0, -2.952], [2.087, 4.174, -2.952], [2.087, 8.349, -2.952], [0.0, 8.349, -1.476], [0.0, 12.524, -1.476], [0.0, 4.174, -1.476], [4.174, 8.349, -1.476], [4.174, 12.524, -1.476], [4.174, 4.174, -1.476], [0.0, 10.436, 0.0], [0.0, 2.087, 0.0], [0.0, 6.262, 0.0], [4.174, 10.436, 0.0], [4.174, 2.087, 0.0], [4.174, 6.262, 0.0], [2.087, 6.262, 1.476], [2.087, 10.436, 1.476], [2.087, 2.087, 1.476], [6.262, 6.262, 1.476], [6.262, 10.436, 1.476], [6.262, 2.087, 1.476], [2.087, 8.349, 2.952], [2.087, 0.0, 2.952], [2.087, 4.174, 2.952], [6.262, 8.349, 2.952], [6.262, 0.0, 2.952], [6.262, 4.174, 2.952], [4.174, 4.174, 4.428], [4.174, 8.349, 4.428], [4.174, 12.524, 4.428], [0.0, 4.174, 4.428], [0.0, 8.349, 4.428], [0.0, 0.0, 4.428], [4.217, 6.285, 5.874], [4.163, 10.427, 5.93], [4.171, 2.075, 5.924], [0.06, 6.277, 5.93], [-0.038, 10.411, 5.93], [-0.038, 2.088, 5.886], [6.272, 2.065, 7.42], [6.279, 6.269, 7.348], [6.234, 10.4, 7.447], [2.035, 2.14, 7.35], [2.185, 6.278, 7.383], [2.059, 10.512, 7.38], [2.356, 4.192, 8.823], [6.345, 4.209, 8.849], [1.741, 12.579, 8.854], [6.079, 12.483, 8.897], [6.29, 8.279, 8.949], [2.309, 8.469, 9.019], [0.115, 7.567, 10.114], [0.203, 4.516, 10.156], [3.878, 12.403, 10.263], [4.412, 3.486, 10.403], [4.328, 7.368, 10.506], [8.069, 12.43, 10.596], [2.221, 9.745, 11.242], [7.605, 2.341, 11.465], [0.129, 9.063, 12.477], [4.349, 9.328, 12.502], [2.816, 4.862, 12.567], [1.775, 0.92, 12.638], [7.115, 5.162, 12.649], [5.504, 0.639, 12.662], [0.854, 6.512, 12.737], [6.35, 7.58, 12.803], [6.46, 10.781, 12.816], [3.666, 2.388, 12.875], [0.827, 3.394, 12.941], [3.562, 11.684, 12.984], [6.382, 2.876, 13.61], [7.799, 0.811, 13.626], [0.838, 11.258, 13.621], [3.632, 7.071, 13.595], [4.99, 4.994, 13.841], [2.235, 9.131, 13.947], [7.784, 8.64, 14.802], [5.052, 9.644, 14.838], [7.829, 5.516, 14.913], [2.228, 4.478, 14.924], [2.228, 1.35, 14.961], [5.013, 0.278, 14.979], [7.14, 11.257, 15.638], [5.69, 7.064, 15.659], [0.108, 2.885, 15.672], [1.558, 7.069, 15.671], [4.346, 2.907, 15.689], [2.91, 11.235, 15.712], [6.392, 4.452, 16.649], [0.835, 0.258, 16.629], [3.626, 8.637, 16.652], [6.43, 1.339, 16.637], [0.846, 9.672, 16.635], [3.635, 5.522, 16.645], [3.625, 0.809, 17.597], [6.419, 9.162, 17.531], [0.828, 4.968, 17.574], [5.01, 11.223, 17.569], [7.795, 7.077, 17.544], [2.228, 2.896, 17.579], [5.015, 3.412, 18.454], [7.798, 11.746, 18.427], [2.22, 7.573, 18.441], [7.794, 2.372, 18.45], [2.232, 10.723, 18.477], [5.019, 6.566, 18.443], [5.715, 0.804, 19.388], [0.138, 9.149, 19.392], [2.931, 4.989, 19.397], [1.53, 0.801, 19.392], [4.325, 9.146, 19.399], [7.098, 4.987, 19.394], [3.631, 2.393, 20.336], [6.404, 10.724, 20.331], [0.846, 6.56, 20.341], [3.617, 11.744, 20.349], [6.404, 7.579, 20.354], [0.836, 3.402, 20.333], [0.832, 11.231, 21.219], [3.623, 7.061, 21.247], [6.409, 2.9, 21.223], [2.233, 9.143, 21.214], [5.013, 5.002, 21.24], [7.789, 0.788, 21.221], [2.225, 1.333, 22.114], [5.019, 9.676, 22.158], [7.801, 5.512, 22.123], [5.018, 0.279, 22.115], [7.787, 8.618, 22.154], [2.231, 4.46, 22.147]]}, "structure_relaxed_in_r2scan": {"lattice_angstrom": [[8.349, 0.0, 0.0], [0.0, 12.523, 0.0], [1.787, 4.882, 38.986]], "species": ["Au", "Au", "Au", "Au", "Au", "Au", "Ti", "Ti", "Ti", "Ti", "Ti", "Ti", "Ti", "Ti", "Ti", "Ti", "Ti", "Ti", "Ti", "Ti", "Ti", "Ti", "Ti", "Ti", "P", "P", "P", "P", "P", "P", "Ti", "Ti", "In", "In", "In", "In", "In", "In", "P", "P", "P", "P", "P", "P", "In", "In", "In", "In", "In", "In", "P", "P", "P", "P", "P", "P", "In", "In", "In", "In", "In", "In", "P", "P", "P", "P", "P", "P", "In", "In", "In", "In", "In", "In", "P", "P", "P", "P", "P", "P", "In", "In", "In", "In", "In", "In", "P", "P", "P", "P", "P", "P", "In", "In", "In", "In", "In", "In", "P", "P", "P", "P", "P", "P", "In", "In", "In", "In", "In", "In", "P", "P", "P", "P", "P", "P", "In", "In", "In", "In", "In", "In", "Ti", "P", "P", "P", "P", "P", "P", "P", "Ti", "Ti", "Ti", "Ti", "Ti", "Ti", "Ti", "Ti", "Ti", "Ti", "Ti", "Ti", "Ti", "Ti", "Ti", "Ti", "Ti", "Ti", "Au", "Au", "Au", "Au", "Au", "Au", "Ti", "Ti", "Ti", "Ti", "Ti", "Ti", "Ti", "Ti", "Ti", "Ti", "Ti", "Ti", "Ti", "Ti", "Ti", "Ti", "Ti", "Ti", "Au", "Au", "Au", "Au", "Au", "Au", "Ti", "Ti", "Ti", "Ti", "Ti", "Ti", "Ti", "Ti", "Ti", "Ti", "Ti", "Ti", "Ti", "Ti", "Ti", "Ti", "Ti", "Ti"], "cartesian_positions_angstrom": [[1.15, 6.344, -15.901], [6.71, 10.532, -15.93], [2.543, 10.55, -15.922], [5.314, 6.345, -15.887], [8.101, 2.191, -15.88], [3.934, 2.201, -15.838], [7.434, 4.81, -15.065], [7.4, 7.942, -15.071], [4.651, 8.972, -15.066], [1.818, 3.735, -15.036], [4.579, 12.096, -15.044], [1.857, 0.621, -14.989], [1.853, 8.444, -14.236], [7.407, 0.075, -14.206], [4.624, 4.287, -13.948], [3.225, 6.365, -13.958], [0.477, 10.533, -14.033], [6.032, 2.191, -13.872], [5.975, 6.856, -13.104], [6.081, 10.1, -13.109], [0.522, 5.953, -12.952], [3.155, 10.947, -13.025], [0.364, 2.665, -12.971], [3.312, 1.743, -12.936], [5.221, 12.467, -12.726], [8.038, 8.399, -12.71], [6.865, 4.416, -12.755], [2.398, 4.205, -12.723], [4.041, 8.542, -12.68], [1.172, 0.22, -12.634], [1.88, 8.451, -11.472], [7.265, 0.053, -11.38], [5.624, 2.452, -10.857], [1.526, 10.959, -10.491], [6.245, 6.276, -10.396], [1.519, 5.896, -10.298], [2.545, 2.128, -10.277], [6.873, 10.11, -10.316], [6.37, 0.1, -9.072], [2.135, 8.273, -9.024], [6.151, 4.155, -8.944], [2.106, 0.123, -8.747], [6.382, 8.253, -8.741], [2.035, 4.076, -8.713], [4.302, 12.523, -7.478], [4.182, 4.223, -7.328], [4.191, 8.393, -7.448], [-0.026, 12.568, -7.384], [-0.141, 4.088, -7.395], [0.133, 8.294, -7.338], [4.194, 2.073, -5.923], [4.17, 6.327, -5.905], [4.19, 10.463, -5.938], [-0.021, 2.075, -5.859], [0.004, 6.191, -5.902], [0.014, 10.437, -5.927], [6.262, 10.436, -4.428], [6.262, 2.087, -4.428], [6.262, 6.262, -4.428], [2.087, 10.436, -4.428], [2.087, 2.087, -4.428], [2.087, 6.262, -4.428], [6.262, 0.0, -2.952], [6.262, 4.174, -2.952], [6.262, 8.349, -2.952], [2.087, 0.0, -2.952], [2.087, 4.174, -2.952], [2.087, 8.349, -2.952], [0.0, 8.349, -1.476], [0.0, 12.524, -1.476], [0.0, 4.174, -1.476], [4.174, 8.349, -1.476], [4.174, 12.524, -1.476], [4.174, 4.174, -1.476], [0.0, 10.436, 0.0], [0.0, 2.087, 0.0], [0.0, 6.262, 0.0], [4.174, 10.436, 0.0], [4.174, 2.087, 0.0], [4.174, 6.262, 0.0], [2.087, 6.262, 1.476], [2.087, 10.436, 1.476], [2.087, 2.087, 1.476], [6.262, 6.262, 1.476], [6.262, 10.436, 1.476], [6.262, 2.087, 1.476], [2.087, 8.349, 2.952], [2.087, 0.0, 2.952], [2.087, 4.174, 2.952], [6.262, 8.349, 2.952], [6.262, 0.0, 2.952], [6.262, 4.174, 2.952], [4.174, 4.174, 4.428], [4.174, 8.349, 4.428], [4.174, 12.524, 4.428], [0.0, 4.174, 4.428], [0.0, 8.349, 4.428], [0.0, 0.0, 4.428], [4.216, 6.281, 5.869], [4.132, 10.432, 5.92], [4.161, 2.074, 5.928], [0.063, 6.276, 5.921], [-0.06, 10.418, 5.918], [-0.058, 2.089, 5.884], [6.258, 2.062, 7.44], [6.282, 6.261, 7.342], [6.204, 10.424, 7.433], [2.014, 2.117, 7.35], [2.183, 6.279, 7.383], [2.028, 10.508, 7.389], [2.339, 4.184, 8.801], [6.355, 4.216, 8.86], [1.689, 12.572, 8.864], [6.024, 12.474, 8.928], [6.291, 8.292, 8.908], [2.327, 8.442, 9.008], [0.074, 7.563, 10.111], [0.23, 4.526, 10.179], [3.794, 12.381, 10.294], [4.378, 3.436, 10.341], [4.414, 7.342, 10.534], [8.028, 12.402, 10.615], [2.324, 9.628, 11.236], [7.591, 2.326, 11.489], [0.135, 9.105, 12.454], [4.41, 9.316, 12.507], [2.823, 4.832, 12.546], [1.791, 0.926, 12.638], [7.15, 5.179, 12.637], [5.502, 0.646, 12.669], [0.888, 6.519, 12.686], [6.386, 7.56, 12.853], [6.485, 10.812, 12.793], [3.683, 2.401, 12.848], [0.835, 3.395, 12.923], [3.552, 11.685, 13.012], [6.398, 2.889, 13.628], [7.814, 0.781, 13.619], [0.866, 11.294, 13.706], [3.639, 7.027, 13.642], [5.009, 5.002, 13.846], [2.248, 9.134, 13.956], [7.813, 8.651, 14.801], [5.082, 9.656, 14.847], [7.836, 5.526, 14.899], [2.238, 4.469, 14.909], [2.232, 1.339, 14.954], [5.027, 0.282, 14.977], [7.133, 11.25, 15.671], [5.716, 7.069, 15.691], [0.131, 2.89, 15.7], [1.555, 7.07, 15.68], [4.344, 2.904, 15.706], [2.938, 11.233, 15.748], [6.393, 4.437, 16.651], [0.831, 0.246, 16.64], [3.63, 8.617, 16.649], [6.443, 1.357, 16.638], [0.855, 9.691, 16.634], [3.65, 5.544, 16.629], [3.633, 0.811, 17.6], [6.424, 9.152, 17.554], [0.84, 4.975, 17.581], [5.029, 11.224, 17.569], [7.8, 7.079, 17.545], [2.237, 2.898, 17.582], [5.032, 3.427, 18.468], [7.814, 11.76, 18.456], [2.239, 7.589, 18.46], [7.797, 2.368, 18.473], [2.233, 10.713, 18.49], [5.018, 6.556, 18.468], [5.721, 0.805, 19.389], [0.146, 9.153, 19.397], [2.94, 4.99, 19.394], [1.538, 0.805, 19.396], [4.329, 9.149, 19.404], [7.108, 4.99, 19.396], [3.642, 2.386, 20.32], [6.411, 10.718, 20.327], [0.852, 6.556, 20.328], [3.624, 11.754, 20.33], [6.415, 7.59, 20.341], [0.842, 3.415, 20.321], [0.838, 11.233, 21.239], [3.636, 7.064, 21.254], [6.414, 2.905, 21.234], [2.239, 9.145, 21.222], [5.024, 5.006, 21.24], [7.797, 0.793, 21.222], [2.236, 1.349, 22.119], [5.034, 9.688, 22.171], [7.808, 5.529, 22.141], [5.02, 0.263, 22.12], [7.788, 8.603, 22.16], [2.239, 4.449, 22.137]]}}], "notes_on_the_results": {"notes": ["in cell 1 the two interfaces together are rich in the semiconductor's anions, as the search could choose among a face's endings and add atoms; a real contact with fewer to draw on could have another barrier", "a negative interface energy may mean that the two crystals gain by reacting, or may come from where a free chemical potential was put in its range. The barrier is that of the arrangements found, and another search could give a different one", "the search could add or remove atoms at the chemical potentials given, as if from a reservoir, and the interface energy includes what that gained; had the two crystals been their only source, with pure elements left over, the same cells would give −0.10 J/m², or less if those elements reacted in turn"]}, "run_times": ["structure search with the learned potential PET-MAD (196 atoms): 1,143 s on 16 vCPUs (AMD EPYC).", "r²SCAN relaxation in our DFT code (196 atoms): 387 s on 16 vCPUs (AMD EPYC).", "r²SCAN single point in our DFT code (196 atoms): 307 s on 60 vCPUs (AMD EPYC)."]}